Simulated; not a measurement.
{"material": "amorphous SiO₂/largely crystalline HfO₂ with an oxide layer of 50% Ra and 50% Zr, at 10.9×10¹⁴ cations/cm²", "family": "thinner and thicker dipole layers between amorphous silica and largely crystalline hafnia", "design": {"dopant": "Ra", "codopant": "Zr", "share": 50, "cations": 12}, "added_cations_1e14_per_cm2": {"Ra": 5.44, "Zr": 5.44}, "method": "Learned potentials made this structure. NEP89 quenched the two films, and PET-MAD relaxed them, and then, with every mass set to 25 u, melted the middle of the stack at 5000 K, held it at 3200 K for 4.5 ps, cooled it to 1400 K in 9 ps and then to 100 K, and relaxed it. r²SCAN at 500 eV (PAW, Γ point, dipole correction) then relaxed it for up to 12 steps, towards 0.12 eV/Å. Atoms tagged 0 stayed where the potentials put them, and those tagged 2 moved as one body. The undoped stacks' and crystalline oxides' values were calculated beforehand in the DFT code, with the same PAW files. A threshold shift is the vacuum step of a blank, which is the same stack with a layer of HfO₂, less this stack's. The blank's layer has as many cations as this one. What HSE06 adds to the blank is taken from a blank with eight. No cell was tested for whether bonds still join the silica to the hafnia.", "check_against_measurements": "At this dose the method failed its check. With La, Al and Y, mean shifts from the blank were 0.37 V off, where predicting no shift gives 0.29, though the three came out in the measured order. From the stack with no layer, which wasn't the check's zero, they were 0.20 V off. The measured values were interpolated or scaled from other doses, and the other elements and quantities are unchecked at this one. No measured shift was compared for Ra. No measured shift was compared for Zr.", "limits": "There is no silicon channel, gate metal or fixed charge, and the layer was put at the interface by hand. The potentials have no explicit long-range electrostatics. PET-MAD's energies favour large dipoles more than r²SCAN's do, so it probably exaggerates differences between layers. The slab's free faces can set its gap. The melt's height is fixed by an assumed volume for each oxide, which the added thickness mostly repeats.", "note": "This is one small glass. Its step scatters from glass to glass by 0.6 to 1.2 V, depending on the layer, so only the mean of many is a prediction. A state's shares are as the DFT code divides it among the atoms, and another division would give other shares.", "zero_of_the_shifts": "The blank only adds HfO₂ to HfO₂, which should shift nothing, yet its vacuum step lies 0.41 ± 0.05 V from that of the stack with no layer, for an unknown cause. So the zero of these shifts is unsure by about that much, and those from the blank were mostly more negative than the measured ones.", "threshold_shift_of_all_cells_V": {"mean": -0.946, "standard_error": 0.072, "cells": 127, "mean_from_the_stack_with_no_layer": -0.534}, "r2SCAN": {"vacuum_step_hafnia_less_silica_eV": -0.18, "slab_gap_eV": 3.945, "highest_filled_state_shares": {"O": 0.95, "Si": 0.0, "Hf": 0.03, "Zr": 0.01, "Ra": 0.01}, "lowest_empty_state_shares": {"O": 0.64, "Si": 0.13, "Hf": 0.02, "Zr": 0.15, "Ra": 0.07}, "threshold_shift_V": -0.904, "largest_force_left_eV_per_angstrom": 0.077, "dopants": {"Ra": {"effective_coordination_number": 6.1, "oxygen_bond_angstrom": 2.802, "share_of_its_oxygens_on_Si": 0.0, "share_of_its_oxygens_on_Hf": 0.85}, "Zr": {"effective_coordination_number": 4.77, "oxygen_bond_angstrom": 2.051, "share_of_its_oxygens_on_Si": 0.21, "share_of_its_oxygens_on_Hf": 0.37}}, "Si_O_Si_bridges": 46, "oxygens_on_one_Si": 4, "O_O_bonds": 0}, "structure_from_the_learned_potentials": {"cell_angstrom": [10.5, 10.5, 31.0], "elements": "O O O Si O O Si O O Si Si Si O O Si Si O Si O Si O Si Si Si O O Si O Si O O O Si Si O O Si O O Si O O Si O O O O O O O O O O Si O Si Si O O Si O O O O O O O O Si O O O O O O O Hf Hf Hf Hf Hf Hf O Hf O Hf O O O O Hf O Hf O O O Hf O O Hf O O O O O O Hf Hf O O O O Hf Hf O O O O O O O O O O Hf O O O O O Hf Hf Hf Hf O Hf O Hf O O O O O Hf O O O Zr Ra O O O O Ra Ra O O Ra O O O Ra Zr O O Zr Zr O O O Zr Zr O Ra", "tags": "100100001000001110111101111100100010100001000010111100110001100001110101211222212111111212221122221122111111212121212111212221212211222212121221111111111111111111111111111111", "positions_angstrom": [[1.681, 9.965, 12.374], [1.394, 6.51, 7.323], [8.62, 4.161, 5.066], [0.464, 6.453, 10.865], [8.257, 10.079, 8.605], [5.277, 7.773, 5.538], [3.845, 8.242, 6.105], [9.301, 0.424, 6.504], [5.103, 8.331, 10.02], [4.896, 7.31, 8.816], [1.675, 0.043, 8.691], [8.517, 4.153, 8.194], [9.757, 8.275, 7.237], [2.667, 0.768, 7.654], [8.372, 10.234, 10.226], [7.089, 2.415, 10.932], [5.737, 2.214, 11.86], [6.628, 7.547, 6.391], [4.296, 5.964, 9.528], [2.937, 0.131, 11.608], [4.065, 2.196, 9.822], [6.979, 6.862, 13.301], [4.367, 3.67, 6.108], [5.654, 8.953, 11.364], [9.852, 9.764, 10.756], [9.914, 5.377, 11.476], [8.365, 5.051, 11.149], [0.43, 7.665, 11.986], [2.022, 5.938, 5.94], [6.277, 7.185, 7.958], [7.134, 9.495, 11.004], [3.202, 4.806, 5.974], [3.911, 0.792, 6.644], [8.727, 9.536, 7.155], [6.527, 2.662, 9.432], [3.847, 7.892, 7.709], [0.186, 9.326, 12.096], [3.892, 2.138, 5.686], [4.679, 3.568, 7.698], [0.535, 7.675, 8.044], [0.061, 2.708, 6.234], [7.891, 3.6, 11.674], [7.195, 4.681, 5.736], [7.486, 8.92, 6.324], [1.434, 8.998, 8.287], [0.747, 5.16, 5.224], [9.856, 9.474, 13.433], [3.81, 9.864, 5.863], [0.001, 7.09, 9.468], [8.149, 1.218, 10.843], [7.426, 6.136, 11.907], [3.183, 1.653, 12.163], [7.202, 4.192, 7.274], [10.064, 4.243, 5.885], [5.848, 6.085, 14.183], [3.463, 5.658, 10.898], [5.148, 2.332, 8.626], [7.341, 6.294, 5.675], [0.371, 0.977, 8.49], [4.207, 2.633, 11.369], [2.428, 0.064, 10.1], [2.702, 7.331, 5.351], [9.688, 4.899, 7.337], [8.979, 2.593, 8.31], [5.714, 4.137, 5.258], [1.859, 5.674, 10.658], [3.91, 4.209, 11.522], [8.232, 4.989, 9.547], [9.943, 1.676, 7.359], [3.725, 6.817, 11.974], [5.21, 1.019, 7.64], [4.423, 9.938, 11.841], [9.998, 0.895, 25.934], [6.485, 9.976, 22.34], [9.912, 1.792, 21.976], [1.248, 3.288, 23.918], [3.001, 4.705, 24.4], [1.248, 2.043, 25.506], [8.254, 7.287, 25.509], [9.945, 0.991, 19.909], [6.5, 4.706, 24.399], [7.921, 5.914, 21.314], [4.714, 8.911, 20.552], [8.214, 8.997, 21.739], [3.938, 4.977, 17.344], [4.455, 9.295, 18.489], [9.096, 7.444, 20.752], [8.26, 8.537, 23.927], [8.312, 10.284, 20.184], [1.25, 5.816, 24.119], [10.001, 9.952, 24.412], [1.252, 8.537, 23.926], [1.558, 2.263, 21.924], [0.179, 5.922, 15.321], [10.004, 8.584, 25.889], [3.0, 8.586, 25.882], [8.25, 2.04, 25.504], [2.998, 3.338, 25.874], [2.917, 4.298, 22.307], [4.766, 3.716, 21.574], [9.999, 3.336, 25.88], [4.749, 0.567, 24.116], [4.919, 3.6, 19.561], [10.165, 9.813, 18.377], [6.773, 7.398, 21.972], [7.344, 5.522, 19.493], [4.655, 7.514, 21.936], [5.374, 5.478, 18.801], [4.751, 5.82, 24.111], [1.147, 3.098, 20.275], [6.497, 3.337, 25.87], [2.707, 7.402, 22.129], [2.998, 9.954, 24.408], [10.201, 0.407, 16.602], [3.004, 6.143, 25.928], [6.645, 4.494, 22.252], [8.252, 0.564, 24.12], [9.392, 4.629, 21.977], [1.265, 0.468, 20.754], [3.565, 1.984, 21.556], [2.999, 0.897, 25.93], [4.701, 5.825, 20.809], [1.247, 0.565, 24.121], [4.747, 3.293, 23.916], [6.499, 9.954, 24.408], [8.381, 0.735, 16.083], [6.501, 6.143, 25.927], [0.458, 6.474, 18.066], [8.255, 3.288, 23.918], [8.252, 5.816, 24.116], [8.198, 2.813, 21.843], [4.886, 0.414, 21.434], [4.748, 2.043, 25.5], [4.753, 7.29, 25.506], [10.0, 6.142, 25.932], [10.001, 4.703, 24.404], [6.241, 2.052, 21.563], [1.251, 7.288, 25.51], [10.069, 9.554, 22.323], [6.502, 8.585, 25.88], [3.152, 10.06, 22.366], [4.751, 8.542, 23.924], [6.497, 0.897, 25.928], [1.514, 9.099, 21.774], [2.596, 7.652, 16.888], [2.684, 9.954, 17.65], [1.405, 0.65, 15.543], [1.089, 8.332, 18.152], [6.669, 1.868, 18.264], [4.189, 9.101, 14.745], [4.751, 0.609, 19.441], [1.926, 7.85, 14.264], [6.561, 5.053, 17.073], [2.717, 2.268, 18.236], [6.316, 0.47, 14.576], [8.226, 7.306, 14.197], [1.352, 4.048, 17.089], [9.384, 4.348, 17.579], [5.967, 8.104, 12.748], [5.414, 2.75, 15.626], [0.156, 8.81, 16.07], [1.275, 5.665, 20.736], [2.402, 9.425, 15.597], [3.399, 5.563, 14.845], [8.596, 2.63, 19.885], [5.174, 4.647, 15.734], [3.894, 7.251, 13.881], [10.358, 1.79, 18.036], [5.886, 9.921, 17.311], [1.685, 8.292, 19.982], [10.306, 7.635, 14.444], [1.947, 5.711, 16.381], [5.26, 7.437, 18.389], [7.767, 8.207, 17.955]]}, "structure_after_r2SCAN": {"cell_angstrom": [10.5, 10.5, 31.0], "elements": "O O O Si O O Si O O Si Si Si O O Si Si O Si O Si O Si Si Si O O Si O Si O O O Si Si O O Si O O Si O O Si O O O O O O O O O O Si O Si Si O O Si O O O O O O O O Si O O O O O O O Hf Hf Hf Hf Hf Hf O Hf O Hf O O O O Hf O Hf O O O Hf O O Hf O O O O O O Hf Hf O O O O Hf Hf O O O O O O O O O O Hf O O O O O Hf Hf Hf Hf O Hf O Hf O O O O O Hf O O O Zr Ra O O O O Ra Ra O O Ra O O O Ra Zr O O Zr Zr O O O Zr Zr O Ra", "tags": "100100001000001110111101111100100010100001000010111100110001100001110101211222212111111212221122221122111111212121212111212221212211222212121221111111111111111111111111111111", "positions_angstrom": [[1.637, 9.974, 12.373], [1.394, 6.51, 7.323], [8.62, 4.161, 5.066], [0.484, 6.394, 10.801], [8.257, 10.079, 8.605], [5.277, 7.773, 5.538], [3.845, 8.242, 6.105], [9.301, 0.424, 6.504], [5.079, 8.327, 10.021], [4.896, 7.31, 8.816], [1.675, 0.043, 8.691], [8.517, 4.153, 8.194], [9.757, 8.275, 7.237], [2.667, 0.768, 7.654], [8.357, 10.186, 10.247], [7.09, 2.382, 10.925], [5.737, 2.181, 11.837], [6.628, 7.547, 6.391], [4.301, 5.955, 9.503], [2.908, 0.111, 11.621], [4.065, 2.161, 9.802], [6.868, 6.765, 13.306], [4.367, 3.67, 6.108], [5.623, 8.922, 11.395], [9.833, 9.704, 10.753], [9.884, 5.393, 11.452], [8.339, 5.035, 11.147], [0.585, 7.632, 11.835], [2.022, 5.938, 5.94], [6.277, 7.185, 7.958], [7.1, 9.459, 10.992], [3.202, 4.806, 5.974], [3.911, 0.792, 6.644], [8.727, 9.536, 7.155], [6.529, 2.657, 9.418], [3.847, 7.892, 7.709], [0.198, 9.224, 12.082], [3.892, 2.138, 5.686], [4.679, 3.568, 7.698], [0.535, 7.675, 8.044], [0.061, 2.708, 6.234], [7.924, 3.559, 11.639], [7.195, 4.681, 5.736], [7.486, 8.92, 6.324], [1.434, 8.998, 8.287], [0.747, 5.16, 5.224], [9.83, 9.275, 13.394], [3.81, 9.864, 5.863], [-0.024, 7.02, 9.406], [8.144, 1.186, 10.811], [7.341, 6.067, 11.889], [3.156, 1.643, 12.136], [7.202, 4.192, 7.274], [10.064, 4.243, 5.885], [5.736, 5.97, 14.169], [3.45, 5.615, 10.866], [5.148, 2.332, 8.626], [7.341, 6.294, 5.675], [0.371, 0.977, 8.49], [4.209, 2.593, 11.356], [2.418, 0.046, 10.096], [2.702, 7.331, 5.351], [9.688, 4.899, 7.337], [8.979, 2.593, 8.31], [5.714, 4.137, 5.258], [1.852, 5.572, 10.554], [3.93, 4.172, 11.471], [8.21, 4.985, 9.533], [9.943, 1.676, 7.359], [3.661, 6.755, 11.963], [5.21, 1.019, 7.64], [4.393, 9.917, 11.847], [9.898, 0.747, 26.042], [6.395, 9.833, 22.456], [9.807, 1.632, 22.094], [1.148, 3.141, 24.026], [2.901, 4.558, 24.507], [1.148, 1.895, 25.614], [8.154, 7.14, 25.617], [9.832, 0.809, 20.032], [6.4, 4.559, 24.506], [7.793, 5.754, 21.421], [4.625, 8.731, 20.701], [8.111, 8.833, 21.854], [3.799, 4.831, 17.404], [4.375, 9.111, 18.617], [8.994, 7.273, 20.875], [8.16, 8.389, 24.034], [8.189, 10.098, 20.284], [1.15, 5.668, 24.226], [9.901, 9.804, 24.52], [1.152, 8.39, 24.033], [1.464, 2.134, 22.006], [0.124, 5.775, 15.277], [9.904, 8.436, 25.996], [2.9, 8.438, 25.99], [8.15, 1.893, 25.612], [2.898, 3.19, 25.982], [2.814, 4.142, 22.415], [4.654, 3.555, 21.662], [9.899, 3.189, 25.987], [4.649, 0.42, 24.223], [4.817, 3.433, 19.649], [10.078, 9.592, 18.502], [6.677, 7.238, 22.116], [7.252, 5.404, 19.581], [4.55, 7.314, 22.048], [5.276, 5.288, 18.866], [4.652, 5.672, 24.218], [1.02, 2.981, 20.39], [6.397, 3.189, 25.978], [2.61, 7.275, 22.257], [2.898, 9.806, 24.516], [10.104, 0.229, 16.744], [2.905, 5.995, 26.035], [6.532, 4.331, 22.361], [8.152, 0.416, 24.227], [9.26, 4.476, 22.093], [1.169, 0.328, 20.852], [3.464, 1.83, 21.638], [2.899, 0.75, 26.038], [4.614, 5.651, 20.91], [1.147, 0.418, 24.229], [4.647, 3.146, 24.023], [6.399, 9.807, 24.515], [8.315, 0.591, 16.195], [6.401, 5.996, 26.034], [0.396, 6.238, 18.142], [8.155, 3.14, 24.025], [8.152, 5.669, 24.223], [8.09, 2.64, 21.952], [4.782, 0.257, 21.54], [4.648, 1.896, 25.608], [4.653, 7.142, 25.613], [9.9, 5.994, 26.039], [9.901, 4.556, 24.511], [6.126, 1.895, 21.668], [1.151, 7.141, 25.618], [9.969, 9.398, 22.42], [6.402, 8.438, 25.987], [3.039, 9.934, 22.475], [4.651, 8.394, 24.031], [6.397, 0.749, 26.036], [1.429, 8.964, 21.859], [2.418, 7.448, 16.866], [2.614, 9.714, 17.739], [1.302, 0.449, 15.657], [1.003, 8.115, 18.235], [6.536, 1.659, 18.361], [4.076, 8.9, 14.811], [4.626, 0.415, 19.559], [1.791, 7.767, 14.23], [6.438, 4.808, 17.15], [2.62, 2.081, 18.358], [6.156, 0.228, 14.794], [8.131, 7.186, 14.185], [1.204, 3.751, 17.002], [9.275, 4.069, 17.81], [5.924, 8.052, 12.751], [5.178, 2.583, 15.674], [0.004, 8.63, 16.175], [1.086, 5.557, 20.927], [2.289, 9.235, 15.685], [3.265, 5.41, 14.873], [8.482, 2.445, 20.006], [5.034, 4.475, 15.794], [3.734, 7.096, 13.924], [10.27, 1.579, 18.185], [5.778, 9.702, 17.409], [1.602, 8.132, 20.067], [10.19, 7.508, 14.534], [1.798, 5.443, 16.448], [5.145, 7.246, 18.528], [7.753, 7.948, 18.135]]}, "run_times": ["melt and quench of 2 cells with the learned potential PET-MAD, 64 runs (174 atoms): 2,303 to 6,166 s each on 4 vCPUs (AMD EPYC, Intel Xeon).", "r²SCAN relaxation, 127 runs (174 atoms): 258 to 2,136 s each on 16 vCPUs (AMD EPYC, Intel Xeon).", "HSE06 single point, 4 runs (174 atoms): 678 to 1,135 s each on 16 vCPUs (AMD EPYC)."]}